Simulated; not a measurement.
{"material": "amorphous Zr₆₀Bi₄₀ oxide", "nominal_atomic_percent": {"Bi": 14.29, "O": 64.29, "Zr": 21.43}, "how_its_cells_were_made": "The learned potential PET-MAD-S 1.6 cooled 6 melts of about 98 atoms (starting temperature 4000 to 4300 K) at 87 to 95 K/ps, with its pressure corrected to DFT's, to 45% of their starting temperature, and then to 300 K in a few ps. VASP, in r²SCAN+rVV10 without spin, then relaxed each glass's atoms and volume at 0 K. Springs kept the hot anions from pairing. So fast a quench leaves more disorder than a real glass has, and the composition may really crystallise or unmix.", "cell": "Number 6 of 6. One cell's values scatter about the glass's.", "atoms_in_the_cell": {"Bi": 14, "O": 63, "Zr": 21}, "structure": {"method": "A learned potential's quench, last relaxed in r²SCAN+rVV10 by our DFT code.", "cubic_cell_side_angstrom": 11.232, "positions_angstrom": {"Bi": [[1.21, 4.69, 3.45], [1.8, 5.36, 7.78], [7.39, 8.29, 1.43], [10.43, 3.84, 0.57], [1.26, 1.77, 8.71], [5.74, 4.12, 5.27], [2.42, 9.28, 7.9], [4.47, 7.97, 10.74], [9.7, 10.99, 8.17], [8.76, 5.14, 6.62], [6.85, 0.76, 2.87], [9.16, 1.76, 5.05], [2.07, 5.99, 11.19], [3.54, 0.37, 11.21]], "O": [[1.11, 7.94, 0.73], [6.04, 7.19, 8.84], [4.52, 9.16, 7.0], [1.28, 4.47, 1.11], [1.05, 10.13, 3.63], [2.28, 10.4, 1.49], [5.22, 0.64, 5.83], [7.23, 0.82, 0.69], [4.84, 0.89, 2.43], [6.0, 9.37, 10.53], [3.41, 8.72, 4.02], [4.77, 4.97, 2.48], [2.55, 1.96, 1.64], [7.8, 2.66, 6.71], [6.21, 6.51, 0.27], [11.08, 5.76, 4.77], [3.21, 6.94, 7.77], [0.98, 11.13, 7.76], [5.65, 8.0, 5.02], [10.03, 10.51, 10.29], [1.68, 1.42, 4.3], [6.45, 3.08, 1.83], [2.93, 4.46, 9.36], [7.49, 10.91, 8.46], [0.57, 5.86, 9.7], [8.93, 5.66, 8.66], [10.4, 4.66, 2.54], [6.38, 10.12, 3.99], [4.9, 2.95, 6.96], [8.91, 7.08, 5.47], [6.7, 5.57, 6.72], [1.15, 9.0, 6.13], [8.57, 10.63, 2.13], [7.01, 8.54, 6.97], [3.3, 1.38, 9.05], [10.52, 0.49, 3.82], [2.3, 6.47, 3.11], [7.85, 4.99, 3.69], [1.39, 0.55, 10.68], [9.39, 8.89, 8.01], [8.63, 6.52, 1.55], [6.12, 4.25, 9.43], [3.99, 2.99, 4.18], [3.89, 7.96, 1.61], [4.39, 5.78, 5.36], [10.98, 10.49, 1.38], [6.08, 1.72, 9.16], [10.68, 1.9, 1.44], [9.95, 9.58, 5.27], [7.88, 4.41, 0.15], [0.58, 8.64, 9.32], [4.68, 2.77, 11.17], [6.3, 7.04, 2.76], [2.85, 11.0, 5.79], [11.11, 7.9, 3.37], [8.54, 8.39, 3.38], [8.02, 0.06, 5.84], [8.47, 7.71, 10.16], [8.92, 2.05, 10.48], [11.03, 6.69, 7.31], [2.16, 2.71, 6.93], [2.95, 9.61, 10.27], [10.69, 1.31, 6.34]], "Zr": [[3.37, 1.79, 5.66], [7.29, 8.94, 8.95], [1.94, 8.54, 2.57], [7.78, 9.13, 5.23], [1.12, 0.76, 2.4], [7.24, 5.79, 9.89], [4.46, 6.93, 3.48], [10.97, 7.73, 5.59], [4.44, 3.12, 9.06], [9.35, 0.51, 0.51], [5.24, 7.17, 6.86], [6.93, 2.57, 10.9], [6.81, 5.15, 1.89], [6.6, 1.19, 7.26], [10.29, 7.35, 9.08], [10.15, 9.78, 3.15], [0.88, 9.8, 10.96], [9.36, 6.29, 3.43], [0.76, 11.1, 5.47], [4.34, 2.87, 2.07], [4.6, 9.91, 5.14]]}}, "density": {"method": "The volume that VASP's r²SCAN+rVV10 gave after the learned potential's quench.", "known_error": "It was 4% from the measured density (root mean square) in 45 oxide glasses and dense films.", "g_per_cm3": 6.86}, "thermal_conductivity": {"method": "Calculated by the harmonic theory of Allen and Feldman, in r²SCAN+rVV10 without spin, by our plane-wave PAW DFT code. That relaxed the cell's atoms again at its volume, to 0.003 eV/Å, and found its force constants by perturbation theory, at 500 eV and Γ. They were interpolated to 4×4×4 wavevectors, with the long-ranged forces of the Born charges. A mode's diffusivity sums its couplings to the others by the heat flux, and we gave that sum's delta function a Gaussian's standard deviation of 1 meV, which is four spacings of the lower half of the modes. The modes have Bose–Einstein statistics, and the structure is frozen at every temperature. Anharmonicity, the long free paths of sound waves, any electrons' heat and a film's interfaces are left out.", "known_error": "It usually reads low, and it failed its check on films. For about 55 bulk oxide glasses at room temperature, it gave a median 0.8 of the measured value, and 0.65 to 1.1 for eight in ten. About a quarter of those were measured as diffusivities, which we multiplied by our own heat capacities. For 19 oxide and nitride films the median was 0.8 too, but that range was 0.5 to 1.6, and it predicted the changes between one laboratory's films no better than assuming none. In–Zn and In–Ga–Zn oxides read 0.45 to 0.75, and no oxide of Hf or Zr could be checked. Other temperatures are nearly unchecked, and the cold values can be much lower still, as Si₃N₄'s was at 100 K.", "at_300_k_w_per_m_k": 0.723, "along_x_y_and_z_at_300_k_w_per_m_k": [0.764, 0.69, 0.714], "by_temperature_w_per_m_k": {"100 K": 0.34, "150 K": 0.489, "200 K": 0.597, "250 K": 0.671, "300 K": 0.723, "400 K": 0.785, "500 K": 0.818, "600 K": 0.837}}, "dielectric_response": {"method": "Perturbation theory in r²SCAN+rVV10 by our DFT code, on a shifted 2×2×2 mesh, with the ions' part from the harmonic modes at Γ. One soft mode can dominate that part in a cell.", "known_error": "These weren't themselves checked against measurements. In 356 oxide cells both constants were a median 2% above those of a method in VASP, whose static constant erred by about 25% against measured oxides. That one was 1.6 to 1.8 times too high for five of nine films with much La or Zr, and only 0.4 to 0.6 of the four highest measured constants, those of Nb₂O₅, SrTa₂O₆, LaLuO₃ and a bismuth borate.", "electronic_dielectric_constant": 4.98, "static_dielectric_constant": 24.6, "mean_born_charges_e": {"Bi": 4.05, "O": -2.61, "Zr": 5.12}}, "run_times": ["r²SCAN+rVV10 relaxation, perturbation theory with a field and Allen–Feldman sums in our DFT code (98 atoms): 683 s on 16 vCPUs (AMD EPYC)."]}